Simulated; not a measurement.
{"formula": "Ca2YIn9", "space_group": "P4/mmm", "property": "orbital make-up of the electronic states", "method": {"name": "r²SCAN, with Löwdin's projections of the states", "program": "our DFT code", "known_error": "In our tests on 61 crystals, our DFT code and VASP agreed within 0.05 eV on a centre and 1 point on a share nine times in ten, but another choice of orbitals often changes a share by 10 to 60% of itself, and typically moves a centre by 0.1 eV, or by 0.3 for an early metal's d and 0.7 for a metal's p."}, "notes": ["Our DFT code projects the states on free atoms' orbitals, made orthogonal by Löwdin's method, and our own script averages over energy, so counts and shares are approximate.", "A shell's centre is the mean energy of the middle 80% of its filled states, over all its element's atoms, and its marks are the means around their 10% and 90% points. Its count includes its share of the bonds, so a formally empty shell has one too.", "Energies are from the Fermi level, and states are counted down to −17 eV. A shell may have gaps between its marks, so its centre is a mean and needn't be a level. Weight in a distant band can pull a mark far out, and the centre too.", "Densities of states are of both spins, and are converged to about 5%, except beside narrow peaks and in dips. Those at the Fermi level are averaged over about 0.1 eV, so beside a steep edge they take in its tail.", "The rest of the states lies in shells that aren't named, such as most elements' outer s, or in no orbital, as between the atoms. Most metals' empty p shells aren't projected on, so their neighbours' counts and shares take in part of that weight.", "The empty d shell of Ca is projected on for the shares, and not for the counts.", "The d shells of Ca and Y are wide enough to take in part of the neighbours' states, so their weight in the filled states and at the Fermi level can be too high.", "These states are calculated without spin–orbit coupling, which would split In 5p."], "values": {"filled_shells": {"Y 4d": {"electrons_per_atom": 2.3, "centre_eV": -2.18, "lower_mark_eV": -5.8, "upper_mark_eV": -0.4}, "In 5s": {"electrons_per_atom": 1.2, "centre_eV": -5.24, "lower_mark_eV": -8.2, "upper_mark_eV": -1.7}, "In 5p": {"electrons_per_atom": 2.1, "centre_eV": -2.86, "lower_mark_eV": -7.0, "upper_mark_eV": -0.6}}, "states_at_the_fermi_level_per_eV_per_atom": 0.43, "mean_states_per_eV_per_atom_in_ranges_from_the_fermi_level": {"−1.5 to 0 eV": 0.47, "−0.3 to 0 eV": 0.4, "0 to 0.3 eV": 0.48, "0 to 1.5 eV": 0.45}, "shares_at_the_fermi_level_percent": {"In 5p": 51, "In 5s": 19, "Ca 3d": 14, "Y 4d": 13, "the rest": 4}, "states_at_the_fermi_level_per_eV_per_atom_of_its_element": {"Ca 3d": 0.35, "Y 4d": 0.66, "In 5s": 0.11, "In 5p": 0.3}}, "structure": {"cell": {"a": 4.654, "c": 13.992}, "sites": [["Ca", "2g", 0, 0, 0.3314], ["Y", "1a", 0, 0, 0], ["In", "1c", 0.5, 0.5, 0], ["In", "2e", 0, 0.5, 0.5], ["In", "2h", 0.5, 0.5, 0.3324], ["In", "4i", 0, 0.5, 0.1652]], "relaxed_in": "r²SCAN", "starting_structure": "a calculated one from the Alexandria database"}, "ground_state": {"method": "r²SCAN", "program": "our DFT code", "energy_above_hull_meV_per_atom": 23, "magnetic_order": "none"}, "notes_on_the_results": {"notes": ["Within 1.5 eV of the Fermi level the density of states, per eV and atom and averaged over about 0.1 eV, is highest (0.55) at the lower end of that range. Within 1.5 eV of the Fermi level it is lowest (0.33) at +0.60 eV."]}, "run_times": {"this_property": ["Our DFT code, r²SCAN single point with density of states, 2 runs (12 atoms, 192 k-points, 980-point k-mesh for the density of states): 23 to 24 s each on 16 vCPUs (AMD EPYC).", "Of these, the runs added for the analysis of the shells (methods run: r²SCAN) used 6.4 vCPU-minutes.", "Of these, the runs added for the analysis of the Fermi level (methods run: r²SCAN) used 6.1 vCPU-minutes.", "A calculation may also rest on runs that weren't added for it."]}}